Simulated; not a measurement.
{"formula": "Y2Ir2Ga", "space_group": "Immm", "property": "plasma frequency and Fermi velocity", "method": {"name": "r²SCAN", "program": "The DFT code and BoltzTraP2 26.3.1", "known_error": "In our tests on 28 metals, its plasma frequencies missed the measured ones by 13% in the median and were mostly too high, most of all in the magnets Fe and FeSn, at 1.7 and 2.6 times the measured."}, "notes": ["BoltzTraP2 interpolated the bands from 2325 irreducible k-points. The sums over the Fermi surface are at 300 K, without spin–orbit coupling. The plasma frequency is Drude's, unscreened. All electrons are taken to have one mean free path λ, which isn't calculated. Correlations that make electrons heavier are left out."], "structure": {"cell": {"a": 4.119, "b": 5.8, "c": 8.415}, "sites": [["Y", "4i", 0, 0, 0.3009], ["Ir", "4g", 0, 0.2619, 0], ["Ga", "2b", 0, 0.5, 0.5]], "relaxed_in": "r²SCAN", "starting_structure": "a calculated one, made by putting other elements into a structure from the Materials Project or the Crystallography Open Database and relaxing it with the learned potential PET-OMat"}, "values": {"plasma_frequency_eV": 3.53, "rms_fermi_velocity_1e5_m_per_s": 4.37, "resistivity_times_mean_free_path_1e-16_ohm_m2": 19.2, "lowest_plasma_frequency_eV": 2.44, "highest_plasma_frequency_eV": 4.87, "resistivity_times_mean_free_path_along_best_axis_1e-16_ohm_m2": 11.4, "resistivity_times_mean_free_path_along_worst_axis_1e-16_ohm_m2": 33.5}, "ground_state": {"method": "r²SCAN", "program": "dft", "energy_above_hull_meV_per_atom": 0, "magnetic_order": "none"}, "notes_on_the_results": {"notes": ["The plasma frequency is 4.87 eV along a, 2.77 along c and 2.44 along b, with a root mean square of 3.53. On their own k-mesh, these sums have 0.50 states per eV and atom at the Fermi level.", "The resistivity times λ is 11.4 × 10⁻¹⁶ Ω m² along a, 26.0 along c and 33.5 along b, with a harmonic mean of 19.2."]}, "run_times": {"this_property": ["r²SCAN single point with band energies, 5 runs (5 atoms, 576 k-points): from 12 s (bands at 136 k-points) to 23 s (bands at 320 k-points) on 4 vCPUs (AMD EPYC), summing to 94 s.", "r²SCAN single point with band energies, 2 runs (5 atoms, 576 k-points): 12 s (bands at 911 k-points) and 25 s (bands at 2,325 k-points) on 16 vCPUs (AMD EPYC).", "BoltzTraP2, band interpolation and Boltzmann transport, 4 runs (5 atoms, 4 bands): from 5 s (136 irreducible k-points) to 32 s (2,325 irreducible k-points) on 4 vCPUs (AMD EPYC), summing to 51 s.", "Together these used 20 vCPU-minutes."]}}